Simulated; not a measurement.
{"formula": "PbScInCl6", "space_group": "P312", "property": "relaxed structure and formation energy", "method": {"name": "r²SCAN+rVV10", "program": "dft"}, "notes": ["A learned potential took the relaxation's first steps, and DFT finished it. No distortion of lower symmetry was looked for, except any that an order of spins or orbitals brings, so the crystal may be unstable against one.", "The values with spin–orbit coupling rest on a further run, with no atom moved. All the others leave it out. In our tests on four compounds of Pb, formation energies lay 0.12 eV per atom below measured enthalpies on average without the coupling, and 0.03 below with it.", "The hull is built from a list of measured and predicted phases of these elements, in the same method. Most of those were relaxed by a learned potential and then loosely by DFT, which in a few left the potential's cell as it was.", "In our tests the cohesive energies of 22 transition metals missed by 0.4 eV per atom on average, and a compound carries its elements' errors in proportion.", "Without spin–orbit coupling, which lowers free atoms of Tl, Pb, Bi and Po, the cohesive energy is too high.", "Through its 6 Cl, Pb shares edges with 3 Sc, and corners with 6 In. Through its 6 Cl, Sc shares edges with 3 Pb, and corners with 6 In. Through its 6 Cl, In shares corners with 6 Pb and 6 Sc.", "Our list of phases has no other structure of this formula, so none was compared.", "The gap of a halide in r²SCAN+rVV10 is typically 25 to 35% too narrow, by our tests."], "structure": {"cell": {"a": 7.094, "c": 6.312}, "sites": [["Pb", "1a", 0, 0, 0], ["Sc", "1c", "1/3", "2/3", 0], ["In", "1f", "2/3", "1/3", 0.5], ["Cl", "6l", 0.0554, 0.3734, 0.2315]], "relaxed_in": "r²SCAN+rVV10", "before_relaxation": {"source": "a calculated one from the Alexandria database", "space_group": "P312", "cell": {"a": 7.147, "c": 6.719}, "sites": [["Pb", "1a", 0, 0, 0], ["Sc", "1c", "1/3", "2/3", 0], ["In", "1f", "2/3", "1/3", 0.5], ["Cl", "6l", 0.0534, 0.3742, 0.2183]]}}, "values": {"formation_energy_eV_per_atom": -1.785, "energy_above_hull_meV_per_atom": 45, "cohesive_energy_eV_per_atom": 3.77, "band_gap_eV": 2.94, "gap_is_direct": false, "least_direct_gap_eV": 2.99, "density_g_per_cm3": 3.5, "volume_Å3_per_atom": 30.56, "magnetic_order": "none", "formation_energy_with_spin_orbit_eV_per_atom": -1.748, "band_gap_with_spin_orbit_eV": 2.84, "least_direct_gap_with_spin_orbit_eV": 2.92, "dimensions_of_bonding": 3, "is_polar": false, "nearest_neighbours_Å": {"Sc–Cl": 2.5, "Pb–Cl": 2.87, "In–Cl": 3.13}, "neighbours": {"Pb": "6 Cl at 2.87 Å [PbCl₆ octahedron, angles 74 to 96°]", "Sc": "6 Cl at 2.50 Å [ScCl₆ octahedron, angles 88 to 94°]", "In": "6 Cl at 3.13 Å [InCl₆ octahedron, angles 80 to 93°]", "Cl": "1 Sc at 2.50 Å, 1 Pb at 2.87 Å and 1 In at 3.13 Å"}, "lowest_mixture_of_other_formulas": [{"formula": "ScIn3Cl6", "space_group": "C2/c", "share_of_atoms": 0.37, "formation_energy_eV_per_atom": -1.614, "structure_is_by_analogy": true}, {"formula": "PbCl2", "space_group": "Pnma", "share_of_atoms": 0.333, "formation_energy_eV_per_atom": -1.464, "structure_is_from": "the Materials Project"}, {"formula": "ScCl3", "space_group": "R-3", "share_of_atoms": 0.296, "formation_energy_eV_per_atom": -2.51, "structure_is_from": "the Materials Project"}], "energy_above_that_mixture_meV_per_atom": 45}, "notes_on_the_results": {"notes": ["The formation energy is relative to fcc Pb, hcp Sc (ferromagnetic in r²SCAN+rVV10, unlike the real metal; the moments lower that metal by about 40 meV per Sc atom), fcc In and Cl₂ molecules.", "No moments survive from a start with parallel spins.", "The band gap is indirect, from A to a point near k = (0.39, −0.17, 0.43). The least direct gap lies at a point near k = (0, 0, 0.43). Here k is in the reciprocal axes of the conventional cell."], "on_the_method": {"known_error": "On compounds with a large volume per atom in our tests, it missed measured formation enthalpies by 0.06 eV per atom and volumes by 1.7% on average. Its competing phases and elements may have used any of our builds. Put on one zero, their energies agreed within 0.13 meV per atom in nine of ten, but about one magnetic run in fifty ended in another state."}}, "run_times": {"relaxation_and_ground_state": ["The learned potential PET-MAD, first guess at the structure, which DFT may not use (9 atoms): 12 s on 4 vCPUs (AMD EPYC).", "r²SCAN+rVV10 single point, 2 runs (9 atoms): 11 s (36 k-points) and 32 s (4×4×4 k-mesh, spin-polarised) on 4 vCPUs (Intel Xeon).", "r²SCAN+rVV10 relaxation (9 atoms, 4×4×4 k-mesh, 7 steps): 43 s on 4 vCPUs (Intel Xeon).", "r²SCAN+rVV10 relaxation (9 atoms, 150 k-points, 2 steps): 9 s on 16 vCPUs (Intel Xeon).", "r²SCAN+rVV10 single point with band energies, 2 runs (9 atoms, 4×4×4 k-mesh): 21 s (bands at 22 k-points) and 26 s (bands at 49 k-points) on 4 vCPUs (Intel Xeon).", "r²SCAN+rVV10+SOC single point with band energies (9 atoms, 36 k-points, bands at 10 k-points): 10 s on 16 vCPUs (Intel Xeon).", "Together these used 15 vCPU-minutes."]}}